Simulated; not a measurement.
{"formula": "LaFeNi4", "space_group": "P-6m2", "property": "magnetic moments under pressure", "method": {"name": "r²SCAN, from cells of slightly less and more volume with the shape and atoms relaxed, at 0 K", "program": "dft", "known_error": "In our tests of r²SCAN on three strongly magnetic metals, the net moment's fall with pressure was within 12% of the measured one in two of them, but three times too small in YFe₂, and in 29 crystals whose d ln m/d ln V was 1 or more, another meta-GGA found no magnetic order in half, and typically differed by a factor of two in the rest."}, "notes": ["The remaining notes are on the crystal's structure and ground state.", "r²SCAN puts the magnetic metals Cr, Fe and Co too low in energy beside many of their compounds, so one that has been made can seem unstable, most of all where that element is among its competing phases.", "r²SCAN can give a metal moments that are too large, or that the real one lacks, and can choose the wrong order."], "values": {"log_moment_slope_with_log_volume": 0.74, "hydrostatic_bulk_modulus_GPa": 135}, "structure": {"cell": {"a": 5.046, "c": 3.911}, "sites": [["La", "1a", 0, 0, 0], ["Fe", "1c", "1/3", "2/3", 0], ["Ni", "1e", "2/3", "1/3", 0], ["Ni", "3k", 0.5015, 0.4985, 0.5]], "relaxed_in": "r²SCAN", "starting_structure": "a calculated one from the Materials Project"}, "ground_state": {"method": "r²SCAN", "program": "dft", "energy_above_hull_meV_per_atom": 46, "magnetic_order": "ferromagnetic"}, "notes_on_the_results": {"notes": ["With 2% less and more volume (steps of 0.02 in ln V), and the shape and atoms relaxed, in the same magnetic order, the pressure changes by +2.83 and −2.59 GPa, which is a bulk modulus of 135 GPa. Each 1% of volume changes a by 0.40% and c by 0.21%.", "The integral of the spin density's size, which is 0.98 μB per atom, changes by −1.49% when squeezed and by +1.47% when stretched, so d ln m/d ln V is 0.74. The net moment changes by −0.043 and +0.041 μB per formula unit."]}, "run_times": {"this_property": ["r²SCAN relaxation in a fixed cell, 5 runs (6 atoms, 1,300 k-points, spin-polarised): from 16 s (1 step) to 56 s (3 steps) on 16 vCPUs, summing to 2.7 min."]}}